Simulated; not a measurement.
{"formula": "Zr3NbFe4", "space_group": "P4/mmm", "property": "relaxed structure and formation energy", "method": {"name": "r²SCAN", "program": "dft", "known_error": "On magnetic metals in our tests, it missed measured formation enthalpies by 0.08 eV per atom and volumes by 2% on average. Its competing phases and elements may have used any of our builds. Put on one zero, their energies agreed within 0.13 meV per atom in nine of ten, but about one magnetic run in fifty ended in another state."}, "notes": ["A learned potential took the relaxation's first steps, and DFT finished it. No distortion of lower symmetry was looked for, except any that an order of spins or orbitals brings, so the crystal may be unstable against one.", "The hull is built from a list of measured and predicted phases of these elements, in the same method. Most of those were relaxed by a learned potential and then loosely by DFT, which in a few left the potential's cell as it was.", "In our tests the cohesive energies of 22 transition metals missed by 0.4 eV per atom on average, and a compound carries its elements' errors in proportion.", "The states at the Fermi level are averaged over about 0.1 eV.", "A label such as Zr1 counts that element's sites, in the structure's order.", "The formation energy is relative to ω-Zr (lower in r²SCAN than its usual form), bcc Nb and ferromagnetic bcc Fe.", "Our list of phases has no other structure of this formula, so none was compared.", "r²SCAN puts the magnetic metals Cr, Fe and Co too low in energy beside many of their compounds, so one that has been made can seem unstable, most of all where that element is among its competing phases. In our tests, the formation energies of CoSb, Co₂P, Zr₂Co, HfCo₂, FeGe, FeSi and Cr₃Si lay about 0.1 to 0.2 eV per atom above measured ones, but those of Pt's alloys with Cr or Fe (CrPt₃, FePt, FePt₃ and Fe₃Pt) lay about as far below.", "r²SCAN can give a metal moments that are too large, or that the real one lacks, and can choose the wrong order."], "caution": "Some of these results are doubtful; see the notes after them.", "values": {"formation_energy_eV_per_atom": -0.008, "energy_above_hull_meV_per_atom": 142, "cohesive_energy_eV_per_atom": 5.28, "band_gap_eV": 0.0, "states_at_fermi_level_per_eV_per_atom": 0.55, "unenhanced_sommerfeld_coefficient_mJ_per_K2_per_mol_of_atoms": 1.3, "density_g_per_cm3": 7.78, "volume_Å3_per_atom": 15.73, "magnetic_order": "antiferromagnetic", "kind_of_order_is_decided_in_this_method": false, "net_moment_μB_per_formula_unit": 0.0, "dimensions_of_bonding": 3, "is_polar": false, "nearest_neighbours_Å": {"Nb–Fe": 2.66, "Zr–Fe": 2.73}, "neighbours": {"Zr1": "8 Fe at 2.75 Å and 6 Zr (4 at 3.14 and 2 at 3.21 Å)", "Zr2": "8 Fe (4 at 2.73 and 4 at 2.80 Å), 5 Zr (4 at 3.14 and 1 at 3.21 Å) and 1 Nb at 3.17 Å", "Nb": "8 Fe at 2.66 Å, 4 Nb at 3.14 Å and 2 Zr at 3.17 Å", "Fe1": "8 Zr (4 at 2.73 and 4 at 2.75 Å) and 4 Fe at 3.14 Å", "Fe2": "4 Nb at 2.66 Å, 4 Zr at 2.80 Å and 5 Fe (1 at 2.93 and 4 at 3.14 Å)"}, "lowest_mixture_of_other_formulas": [{"formula": "ZrFe2", "space_group": "Fd-3m", "share_of_atoms": 0.75, "formation_energy_eV_per_atom": -0.199, "structure_is_from": "the Materials Project"}, {"formula": "Nb", "share_of_atoms": 0.125}, {"formula": "Zr", "share_of_atoms": 0.125}], "energy_above_that_mixture_meV_per_atom": 142}, "structure": {"cell": {"a": 3.14, "c": 12.765}, "sites": [["Zr", "1a", 0, 0, 0], ["Zr", "2g", 0, 0, 0.2517], ["Nb", "1b", 0, 0, 0.5], ["Fe", "2h", 0.5, 0.5, 0.127], ["Fe", "2h", 0.5, 0.5, 0.3853]], "relaxed_in": "r²SCAN", "before_relaxation": {"source": "a guess, made by putting other elements into a known structure and scaling its cell", "space_group": "P4/mmm", "cell": {"a": 3.132, "c": 12.639}, "sites": [["Zr", "1a", 0, 0, 0], ["Zr", "2g", 0, 0, 0.2517], ["Nb", "1b", 0, 0, 0.5], ["Fe", "2h", 0.5, 0.5, 0.127], ["Fe", "2h", 0.5, 0.5, 0.3826]]}}, "notes_on_the_results": {"notes": ["The magnetic order is undecided, since the lowest states are too close to rank with confidence.", "In its magnetic order, a distortion strains the crystal by up to 1.0%, which is averaged out in the structure that is given."]}, "run_times": {"relaxation_and_ground_state": ["The learned potential PET-OMat, first guess at the structure, which DFT may not use (8 atoms): 11 s on 4 vCPUs (AMD EPYC).", "r²SCAN single point, 3 runs (spin-polarised): from 25 s (8 atoms, 72 k-points) to 5.9 min (16 atoms, 128 k-points, light settings) on 4 vCPUs (AMD EPYC), summing to 6.8 min.", "r²SCAN relaxation, 7 runs (spin-polarised): from 14 s (8 atoms, 768 k-points, 5 steps) to 55 s (16 atoms, 384 k-points, 4 steps) on 16 vCPUs (AMD EPYC), summing to 3.0 min.", "r²SCAN single point, 26 runs: from 8 s (8 atoms, 256 k-points, light settings) to 75 s (16 atoms, 128 k-points, spin-polarised, light settings) on 4 vCPUs (AMD EPYC), summing to 13 min.", "r²SCAN single point, 15 runs (16 atoms, spin-polarised): from 8 s (128 k-points, light settings) to 39 s (384 k-points) on 16 vCPUs (AMD EPYC), summing to 5.3 min.", "r²SCAN single point with band energies (16 atoms, 384 k-points, bands at 187 k-points, spin-polarised): 51 s on 16 vCPUs (AMD EPYC).", "Together these used 3.8 vCPU-hours."]}}